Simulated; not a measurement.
{"formula": "Rb4Mg2PbSn", "space_group": "Amm2", "property": "effective masses", "method": {"name": "r²SCAN without spin–orbit coupling or phonons, as the bare bands' conductivity masses, averaged over each edge's carriers at 300 K", "program": "The DFT code and BoltzTraP2 26.3.1", "known_error": "In our tests against HSE06 with spin–orbit coupling, r²SCAN's mean masses were 8% off for the electrons of 12 semiconductors and 13% off for the holes of nine, which were mostly too light."}, "notes": ["A carrier's mass is the harmonic mean over directions.", "The distance to the next band is the least at one k-point, among the states within 0.1 eV of the edge.", "Coordinates of k are in the reciprocal axes of the conventional cell.", "The remaining notes are on the crystal's structure and ground state.", "Without spin–orbit coupling, the gap in r²SCAN of a compound of Pb, Bi or Po can be far wider than the real one, as it is in PbTe and Bi₂Te₃."], "structure": {"cell": {"a": 6.723, "b": 11.582, "c": 8.994}, "sites": [["Rb", "4d", 0, 0.1688, 0], ["Rb", "4e", 0.5, 0.1706, 0.2731], ["Mg", "4c", 0.2511, 0, 0.6397], ["Pb", "2a", 0, 0, 0.387], ["Sn", "2b", 0.5, 0, 0.8881]], "relaxed_in": "r²SCAN", "starting_structure": "a calculated one from the Open Quantum Materials Database"}, "values": {"electron_mass_mₑ": 0.14, "electron_masses_by_direction_mₑ": {"along a": 0.11, "along b": 0.15, "along c": 0.19}, "electron_density_of_states_mass_mₑ": 0.13, "effective_density_of_conduction_states_at_300_K_per_cm3": 1.2e+18, "conduction_bottom_at": "Γ", "distance_to_the_next_conduction_band_eV": 0.15, "hole_mass_mₑ": 1.4, "hole_masses_by_direction_mₑ": {"along b": 0.76, "along a": 1.6, "along c": 4.0}, "hole_density_of_states_mass_mₑ": 1.7, "effective_density_of_valence_states_at_300_K_per_cm3": 5.7e+19, "valence_top_at": "zone-boundary point k = (0, 1, 0)", "distance_to_the_next_valence_band_eV": 0.19}, "ground_state": {"method": "r²SCAN", "program": "dft", "energy_above_hull_meV_per_atom": 0, "magnetic_order": "none"}, "run_times": {"this_property": ["r²SCAN single point with band energies, 2 runs (8 atoms, 72 k-points): 38 s (bands at 32 k-points) and 38 s (bands at 59 k-points) on 4 vCPUs (Intel Xeon).", "r²SCAN single point with band energies, 4 runs (8 atoms, 72 k-points): from 10 s (bands at 204 k-points) to 46 s (bands at 263 k-points) on 16 vCPUs, summing to 2.1 min.", "BoltzTraP2, band interpolation and Boltzmann transport (8 atoms, 6 bands, 522 irreducible k-points): 12 s on 4 vCPUs (Intel Xeon).", "Together these used 40 vCPU-minutes."]}}